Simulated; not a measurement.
{"film": "amorphous SnO₂", "guest": "Cu", "charge": "+2", "method": "Plane-wave PAW DFT in our DFT code, at Γ, in fixed periodic cells with one added atom of the guest. Many starts were proposed by a learned potential, and r²SCAN found every structure here, with a cutoff of 330 eV, coarse grids and a held total spin. Energies are single points at those structures, with a free spin and the program's search for lower electronic states, in r²SCAN, r²SCAN+rVV10 and PBEsol at 570 eV, and in HSE06 and DD-PBE0 at 510 eV. (The cutoffs are smooth, and the program's warnings quote their upper ends, 10% higher.) Another method may prefer another site, spin or path than r²SCAN's. DD-PBE0 is PBE0 with 1/ε∞ of exact exchange, here 0.23. A full shell with a wide gap was tested for a magnetic state only in r²SCAN. There is no spin–orbit coupling, and no thermal or zero-point term. A cell's highest filled and lowest empty Kohn–Sham levels are given where they lie at the guest, shifted for its images, which can put them outside the gap.", "cells": "The film is modelled by 6 periodic cells, with no surface, which were chosen from 8 for a low energy and a wide gap. First the learned potential PET-MAD-S 1.6 quenched them from the melt at a median rate of about 60 K/ps, with springs to keep hot anions from pairing. r²SCAN, in an earlier build of our DFT code, then aged each by keeping whichever of over 100 local disturbances lowered it, and r²SCAN+rVV10 relaxed it to zero stress. This record uses 2 of them.", "check_against_measurements": "This film and charge haven't been checked. In the method's main check, which it missed, singly charged ions' barriers in SiO₂ and As₂Se₃ were about a quarter too low. Six looser comparisons were from 56% too low to 31% too high, and four disputed or doubtful measurements were missed by factors of 2 to 9.", "known_errors": "Cells' barriers scatter by a median 21% of their mean. A missed chain leaves a barrier too high, and a missed site too low. Searched twice as hard from another seed, 11 barriers under 2.8 eV moved by a mean of 7% (37% at worst). Higher ones are usually too high: 11 moved by a mean of 12% (39% at worst), mostly downwards. The RPA, at r²SCAN's structures, differed from 113 full shells' barriers by a mean of 4%, and VASP's r²SCAN from 14 barriers by 1%. In cells four times as large, 9 barriers at charge +1 moved by a mean of 1.4%, and 3 other saddles weren't found again. Real films have rarer and deeper traps, and other defects, than a few small cells do.", "film_alone": {"atoms_in_a_cell": {"O": 70, "Sn": 35}, "density_g_per_cm3": 6.86, "r²SCAN_permittivity_at_Γ_as_a_median_of_three_cells": {"static": 14.66, "optical": 4.26}, "gap_at_Γ_eV": {"r²SCAN": 1.22, "r²SCAN+rVV10": 1.19, "PBEsol": 0.62, "HSE06": 2.26, "DD-PBE0": 2.8}}, "definitions": "A cell's barrier is the highest top on the lowest chain of hops found that takes the guest from its lowest site to a site at least 10 Å away, and counts from the lowest site. The search, in r²SCAN, pulled the guest from the low sites in many directions, ran elastic bands between some of them, converged the saddles that mattered, and relaxed to both sides of each. The other methods were run only at the first site and r²SCAN's one or two highest tops, so they can miss their own highest. It's that atom's own barrier, with no field and no other defect. The charge is the whole cell's, and the barrier has no correction for its images. The film's strain energy is that of its atoms as they stand, with the guest taken away, over the untouched film. Its lasting change compares the last site with the first, each emptied and relaxed. Two of the film's atoms count as bonded up to 0.33 Å over their covalent radii's sum, unless both are Si, Ge, B or P and they share two or more N, O or C neighbours. A bond is listed as broken or made only if their distance also changes by over 0.5 Å, and a metal's contacts with metals, Si or Ge aren't listed.", "this_charge's_mean_energy_over_the_stablest_at_mid-gap_eV": {"r²SCAN": 0.0, "HSE06": 0.0}, "methods_spread_percent_of_r²SCAN's": 10, "methods_agree_on_the_cells'_order": true, "rates": {"about": "log₁₀ of the rate a second of such a move, from each method's mean barrier, with an assumed prefactor of 10¹³ a second, no field, and the film and the charge unchanged. An error of 0.2 eV is 1.5 powers of ten at 400 °C.", "100 °C": {"r²SCAN": -26.0, "r²SCAN+rVV10": -26.3, "PBEsol": -22.5, "HSE06": -25.4, "DD-PBE0": -25.5, "r²SCAN's_slowest_and_fastest_cells": [-31.6, -20.6]}, "400 °C": {"r²SCAN": -8.6, "r²SCAN+rVV10": -8.8, "PBEsol": -6.7, "HSE06": -8.3, "DD-PBE0": -8.3, "r²SCAN's_slowest_and_fastest_cells": [-11.7, -5.6]}}, "by_cell": {"cell 1": {"search": "285 pulls and 13 bands met 117 sites and 25 converged saddles, in 9,196 force calls, of which the last 4,122 gained little or nothing.", "r²SCAN": {"lowest_site": {"film's_bonds_changed": {"broken": {"Sn–O": 3}, "made": {"Sn–O": 2}}, "neighbours_Å": "O 1.91, O 1.97, O 1.97, O 2.01, O 2.16", "guest's_Bader_charge_e": 1.2, "cell's_moment_μB": 1.0, "guest's_Hirshfeld_moment_μB": 0.66, "highest_filled_level": {"over_the_film's_valence_edge_eV": -0.15, "share_on_the_guest": 0.51}, "film's_strain_energy_eV": 1.95, "atoms_within_3.6_Å_of_the_guest_xyz": "O -1.08 0.08 1.57; O 1.28 0.33 -1.46; O 1.14 1.31 0.93; O -1.32 -0.16 -1.51; O 0.99 -1.90 0.28; Sn -0.59 2.20 1.70; Sn -0.28 0.86 -2.83; O -1.98 2.30 0.19; Sn 2.39 -1.45 -1.29; Sn 2.65 1.67 -0.46; Sn -2.74 -0.98 1.62; O 2.57 -0.79 2.20; O 3.56 -0.13 -0.23"}, "highest_top": {"distance_from_the_lowest_site_Å": 6.9, "film's_bonds_changed_since_then": {"broken": {"Sn–O": 5}, "made": {"Sn–O": 4}}, "neighbours_Å": "O 1.86, O 1.89, O 1.95, O 2.19", "guest's_Bader_charge_e": 1.1, "cell's_moment_μB": 1.0, "guest's_Hirshfeld_moment_μB": 0.62, "film's_strain_energy_eV": 2.82, "atoms_within_3.6_Å_of_the_guest_xyz": "O -1.83 0.19 0.31; O -0.14 0.19 -1.88; O 1.48 -1.25 0.18; O 0.64 1.22 1.70; Sn -1.32 1.86 1.31; Sn 1.55 -1.19 -1.87; Sn 1.61 -0.54 2.22; O -0.58 2.72 -0.43; O 2.73 0.96 -0.49; O -0.16 -1.09 2.84; Sn -2.53 -1.74 0.48; O -0.98 -2.83 0.93; O -0.10 -2.21 -2.58; Sn -1.61 -0.85 -2.98; O -2.87 -1.45 -1.49; Sn -1.27 2.43 -2.30"}, "hops": [{"top_eV": 1.43, "neighbours_at_the_top_Å": "O 1.93, O 1.94, O 1.98, O 2.11, O 2.21, O 2.51, Sn 2.65", "next_site_eV": 0.44, "neighbours_there_Å": "O 1.87, O 1.90, O 2.00, O 2.04, O 2.43", "guest_moves_Å": 2.6, "film's_largest_move_Å": 1.4, "lesser_sites_passed": 4}, {"top_eV": 1.29, "neighbours_at_the_top_Å": "O 1.88, O 1.95, O 2.02, O 2.24, O 2.53, O 2.55", "next_site_eV": 0.83, "neighbours_there_Å": "O 1.94, O 1.95, O 1.96, O 2.30, O 2.31, O 2.46", "guest_moves_Å": 1.2, "film's_largest_move_Å": 1.2, "lesser_sites_passed": 3}, {"top_eV": 1.52, "neighbours_at_the_top_Å": "O 1.87, O 1.99, O 2.00, O 2.21, O 2.45", "next_site_eV": 0.77, "neighbours_there_Å": "O 1.86, O 1.89, O 1.99, O 2.01, O 2.31", "guest_moves_Å": 2.5, "film's_largest_move_Å": 0.7, "lesser_sites_passed": 1}, {"top_eV": 2.48, "neighbours_at_the_top_Å": "O 1.86, O 1.89, O 1.95, O 2.19", "next_site_eV": 1.37, "neighbours_there_Å": "O 1.88, O 1.99, O 2.04, O 2.10, O 2.19", "guest_moves_Å": 4.9, "film's_largest_move_Å": 1.0, "lesser_sites_passed": 2}, {"top_eV": 1.73, "neighbours_at_the_top_Å": "O 1.84, O 1.89, O 2.36, O 2.44, O 2.46, Sn 2.59", "next_site_eV": 0.9, "neighbours_there_Å": "O 1.81, O 1.86, O 1.96, O 2.02", "guest_moves_Å": 1.7, "film's_largest_move_Å": 0.4}, {"top_eV": 1.59, "neighbours_at_the_top_Å": "O 1.85, O 1.88, O 1.89, O 2.10", "next_site_eV": 1.53, "neighbours_there_Å": "O 1.89, O 1.94, O 1.95, O 2.02, O 2.31, Sn 2.62, Sn 2.67", "guest_moves_Å": 1.5, "film's_largest_move_Å": 0.5, "lesser_sites_passed": 1}], "film's_bonds_changed_at_the_end": {"broken": {"Sn–O": 3}, "made": {"Sn–O": 3}}, "lasting_change_in_the_film_eV": -0.11}}, "cell 2": {"search": "17 paths that a learned potential proposed, 1139 pulls and 31 bands met 450 sites and 127 converged saddles, in 43,868 force calls, of which the last 7,879 gained little or nothing. It had gone on from a lower site that was found after it first ended.", "r²SCAN": {"first_site": {"film's_bonds_changed": {"broken": {"Sn–O": 24}, "made": {"Sn–O": 19}}, "neighbours_Å": "O 1.90, O 1.95, O 1.96, O 2.14, O 2.15", "guest's_Bader_charge_e": 1.22, "cell's_moment_μB": 1.0, "guest's_Hirshfeld_moment_μB": 0.67, "highest_filled_level": {"over_the_film's_valence_edge_eV": -0.0, "share_on_the_guest": 0.35}, "film's_strain_energy_eV": 2.1, "atoms_within_3.6_Å_of_the_guest_xyz": "O -0.33 -1.46 -1.18; O 0.37 1.58 1.08; O -1.15 0.98 -1.25; O -0.63 -1.21 1.65; O 1.70 -1.27 0.40; O -2.90 -0.84 -0.12; O 0.96 2.31 -1.77; Sn 0.66 -3.02 -0.41; Sn -1.64 -0.74 -2.60; O -2.45 1.16 1.69; Sn -2.97 1.19 -0.38; Sn 3.21 -0.34 -0.54; Sn 1.07 -1.87 2.51; Sn 1.46 2.99 0.14; Sn -0.79 1.91 2.71; O 3.03 1.59 -0.23; Sn -2.33 -2.21 1.45; O 2.52 -0.42 -2.45; O 1.54 -0.09 3.19; O 0.07 -0.32 -3.58"}, "highest_top": {"distance_from_the_lowest_site_Å": 6.9, "film's_bonds_changed_since_then": {"broken": {"Sn–O": 15}, "made": {"Sn–O": 19}}, "neighbours_Å": "O 1.81, O 1.82, O 2.00, O 2.48", "guest's_Bader_charge_e": 1.09, "cell's_moment_μB": 1.0, "guest's_Hirshfeld_moment_μB": 0.6, "lowest_empty_level": {"over_the_film's_valence_edge_eV": 0.6, "share_on_the_guest": 0.36}, "film's_strain_energy_eV": 3.02, "atoms_within_3.6_Å_of_the_guest_xyz": "O -0.57 1.48 0.86; O 0.11 -1.27 -1.30; O 1.41 -0.13 1.41; O 2.16 1.01 -0.68; Sn 1.67 1.89 1.06; O -2.57 -0.87 -0.57; Sn -2.71 0.87 0.41; Sn -1.52 -0.28 -2.46; O 0.41 0.70 -2.79; O -2.02 1.42 -1.54; Sn 0.92 -2.81 -0.14; O -0.99 -2.86 0.57; Sn 1.77 -0.79 -2.58; O 2.56 -1.82 -0.90; O -2.35 0.47 2.38; Sn 1.15 -0.73 3.21"}, "hops": [{"top_eV": 2.17, "neighbours_at_the_top_Å": "O 1.87, O 1.90, O 1.94, O 2.48, O 2.48", "next_site_eV": 1.56, "neighbours_there_Å": "O 1.85, O 1.87, O 1.93, O 2.40", "guest_moves_Å": 1.0, "film's_largest_move_Å": 2.0, "lesser_sites_passed": 8}, {"top_eV": 2.01, "neighbours_at_the_top_Å": "O 1.78, O 1.81, O 1.86", "next_site_eV": 0.84, "neighbours_there_Å": "O 1.85, O 1.87, O 1.89, O 1.91", "guest_moves_Å": 1.8, "film's_largest_move_Å": 1.5, "lesser_sites_passed": 1}, {"top_eV": 3.23, "neighbours_at_the_top_Å": "O 1.92, O 2.01, O 2.08, O 2.28, O 2.37, O 2.43, O 2.56", "next_site_eV": 2.62, "neighbours_there_Å": "O 1.94, O 1.94, O 2.05, O 2.05, O 2.21", "guest_moves_Å": 3.5, "film's_largest_move_Å": 1.3, "lesser_sites_passed": 4}, {"top_eV": 3.3, "neighbours_at_the_top_Å": "O 1.81, O 1.82, O 2.00, O 2.48", "next_site_eV": 0.61, "neighbours_there_Å": "O 1.86, O 1.93, O 1.95, O 2.05", "guest_moves_Å": 4.2, "film's_largest_move_Å": 0.7, "lesser_sites_passed": 1}, {"top_eV": 2.99, "neighbours_at_the_top_Å": "O 1.88, O 1.93, O 1.96, O 2.09", "next_site_eV": 1.32, "neighbours_there_Å": "O 1.89, O 1.92, O 1.95, O 2.00, O 2.14, Sn 3.24", "guest_moves_Å": 0.3, "film's_largest_move_Å": 1.8, "lesser_sites_passed": 5}, {"top_eV": 3.18, "neighbours_at_the_top_Å": "O 1.85, O 1.90, O 1.91, O 2.03, O 2.47", "next_site_eV": 2.72, "neighbours_there_Å": "O 1.90, O 1.91, O 1.92, O 2.01, O 2.05", "guest_moves_Å": 3.4, "film's_largest_move_Å": 0.9, "lesser_sites_passed": 1}], "film's_bonds_changed_at_the_end": {"broken": {"Sn–O": 15}, "made": {"Sn–O": 18}}, "lasting_change_in_the_film_eV": 0.62}}}, "run_times": ["further relaxations at one charge, in r²SCAN at the searches' cutoff, in our DFT code, 2 runs (106 atoms): 2,267 to 2,712 s each on 16 vCPUs (Intel Xeon).", "a stretch of the search for hops, in r²SCAN at the searches' cutoff, in our DFT code, 6 runs (106 atoms): 6,840 to 8,080 s each on 16 vCPUs (AMD EPYC, Intel Xeon).", "a stretch of the search for hops, in r²SCAN at the searches' cutoff, in our DFT code, 6 runs (106 atoms): 83 to 4,215 s each on one H100.", "bands that could complete a lower chain, in r²SCAN at the searches' cutoff, in our DFT code, 3 runs (106 atoms): 30 to 68 s each on one H100.", "single points in r²SCAN, with the search for lower states, in our DFT code, 9 runs (105 to 106 atoms): 43 to 1,425 s each on 8 vCPUs (AMD EPYC, AMD EPYC 9755, Intel Xeon).", "single points in r²SCAN, then r²SCAN+rVV10, then PBEsol, with the search for lower states, in our DFT code, 5 runs (106 atoms): 220 to 378 s each on 8 vCPUs (AMD EPYC, AMD EPYC 9755, Intel Xeon).", "single points in HSE06, then DD-PBE0, with the search for lower states, in our DFT code, 5 runs (106 atoms): 26 to 41 s each on one H100.", "relaxations of the film with the guest taken out, in r²SCAN at the searches' cutoff, in our DFT code, 3 runs (105 atoms): 180 to 380 s each on 4 vCPUs (AMD EPYC 9755, Intel Xeon).", "searches for saddles and their ends with a learned potential, and not DFT, 4 runs (106 atoms): 567 to 655 s each on one shared H100.", "saddles from proposed paths, in r²SCAN at the searches' cutoff, in our DFT code (106 atoms): 3,570 s on 16 vCPUs (AMD EPYC).", "saddles from proposed paths, in r²SCAN at the searches' cutoff, in our DFT code (106 atoms): 347 s on one H100."]}